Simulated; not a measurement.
{"formula": "Fe3Co2Ni3", "space_group": "Immm", "property": "relaxed structure and formation energy", "method": {"name": "r²SCAN", "program": "dft", "known_error": "On magnetic metals in our tests, it missed measured formation enthalpies by 0.08 eV per atom and volumes by 2% on average. Its competing phases and elements may have used any of our builds. Put on one zero, their energies agreed within 0.13 meV per atom in nine of ten, but about one magnetic run in fifty ended in another state."}, "notes": ["A learned potential took the relaxation's first steps, and DFT finished it. No distortion of lower symmetry was looked for, except any that an order of spins or orbitals brings, so the crystal may be unstable against one.", "The hull is built from a list of measured and predicted phases of these elements, in the same method. Most of those were relaxed by a learned potential and then loosely by DFT, which in a few left the potential's cell as it was.", "In our tests the cohesive energies of 22 transition metals missed by 0.4 eV per atom on average, and a compound carries its elements' errors in proportion.", "The states at the Fermi level are averaged over about 0.1 eV.", "A label such as Fe1 counts that element's sites, in the structure's order.", "The formation energy is relative to ferromagnetic bcc Fe, ferromagnetic fcc Co (lower in r²SCAN than its usual form) and ferromagnetic fcc Ni.", "Our list of phases has no other structure of this formula, so none was compared.", "r²SCAN puts the magnetic metals Cr, Fe and Co too low in energy beside many of their compounds, so one that has been made can seem unstable, most of all where that element is among its competing phases. In our tests, the formation energies of CoSb, Co₂P, Zr₂Co, HfCo₂, FeGe, FeSi and Cr₃Si lay about 0.1 to 0.2 eV per atom above measured ones, but those of Pt's alloys with Cr or Fe (CrPt₃, FePt, FePt₃ and Fe₃Pt) lay about as far below.", "r²SCAN can give a metal moments that are too large, or that the real one lacks, and can choose the wrong order."], "values": {"formation_energy_eV_per_atom": -0.058, "energy_above_hull_meV_per_atom": 116, "cohesive_energy_eV_per_atom": 4.73, "band_gap_eV": 0.0, "states_at_fermi_level_per_eV_per_atom": 0.61, "unenhanced_sommerfeld_coefficient_mJ_per_K2_per_mol_of_atoms": 1.45, "density_g_per_cm3": 8.65, "volume_Å3_per_atom": 11.07, "magnetic_order": "ferromagnetic", "kind_of_order_is_decided_in_this_method": true, "net_moment_μB_per_formula_unit": 14.32, "dimensions_of_bonding": 3, "is_polar": false, "nearest_neighbours_Å": {"Fe–Co": 2.46, "Co–Ni": 2.49, "Fe–Ni": 2.49}, "neighbours": {"Fe1": "8 Ni (4 at 2.49 and 4 at 2.53 Å) and 4 Fe at 2.51 Å [cuboctahedron]", "Fe2": "4 Co (2 at 2.46 and 2 at 2.53 Å), 6 Ni (4 at 2.49 and 2 at 2.53 Å) and 2 Fe at 2.51 Å [cuboctahedron]", "Co": "4 Fe (2 at 2.46 and 2 at 2.53 Å), 4 Ni (2 at 2.49 and 2 at 2.50 Å) and 4 Co at 2.49 Å [cuboctahedron]", "Ni1": "8 Fe (4 at 2.49 and 4 at 2.53 Å) and 4 Ni at 2.51 Å [cuboctahedron]", "Ni2": "4 Co (2 at 2.49 and 2 at 2.50 Å), 6 Fe (4 at 2.49 and 2 at 2.53 Å) and 2 Ni at 2.51 Å [cuboctahedron]"}, "lowest_mixture_of_other_formulas": [{"formula": "FeCo", "space_group": "Pm-3m", "share_of_atoms": 0.5, "formation_energy_eV_per_atom": -0.219, "structure_is_from": "the Materials Project"}, {"formula": "FeNi3", "space_group": "Pm-3m", "share_of_atoms": 0.5, "formation_energy_eV_per_atom": -0.13, "structure_is_from": "the Materials Project"}], "energy_above_that_mixture_meV_per_atom": 116}, "structure": {"cell": {"a": 3.489, "b": 3.56, "c": 14.267}, "sites": [["Fe", "2a", 0, 0, 0], ["Fe", "4j", 0.5, 0, 0.1262], ["Co", "4i", 0, 0, 0.248], ["Ni", "2c", 0.5, 0.5, 0], ["Ni", "4j", 0.5, 0, 0.3738]], "relaxed_in": "r²SCAN", "before_relaxation": {"source": "a calculated one from the Alexandria database", "space_group": "Immm", "cell": {"a": 3.558, "b": 3.563, "c": 14.191}, "sites": [["Fe", "2a", 0, 0, 0], ["Fe", "4j", 0.5, 0, 0.1272], ["Co", "4i", 0, 0, 0.2495], ["Ni", "2c", 0.5, 0.5, 0], ["Ni", "4j", 0.5, 0, 0.3744]]}}, "run_times": {"relaxation_and_ground_state": ["The learned potential PET-OMat, first guess at the structure, which DFT may not use (8 atoms): 12 s on 4 vCPUs (AMD EPYC).", "r²SCAN single point, 9 runs (8 atoms): from 11 s (100 k-points, spin-polarised) to 34 s (512 k-points, spin-polarised, light settings) on 4 vCPUs (AMD EPYC), summing to 3.5 min.", "r²SCAN single point, 19 runs (spin-polarised): from 9 s (16 atoms, 256 k-points, light settings) to 44 s (16 atoms, 288 k-points, light settings) on 16 vCPUs, summing to 8.5 min.", "r²SCAN relaxation, 4 runs (spin-polarised): from 9 s (8 atoms, 432 k-points, 2 steps) to 21 s (8 atoms, 512 k-points, 8 steps) on 16 vCPUs (AMD EPYC), summing to 66 s.", "r²SCAN single point with band energies (8 atoms, 1,125 k-points, bands at 391 k-points, spin-polarised): 34 s on 16 vCPUs (AMD EPYC).", "Together these used 2.9 vCPU-hours."]}}